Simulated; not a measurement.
{"title": "The resistivity that dilute H adds to PtSi", "method": "Plane-wave PAW DFT in our DFT code, at 570 eV with a Fermi–Dirac smearing of 0.1 eV. In a small cell of 64 sites, PBEsol relaxed each defect from one or more shaken starts with no symmetry, and the lowest end was searched for lower electronic and magnetic states in each functional but LAK, which is run without spin, and only where PBEsol finds no moment. A moment that gains under 0.01 eV is dropped. That form, and up to two within 0.2 eV of it, were then relaxed with their symmetry held in a large cell of 192 sites at the crystal's own lattice, which chose between them. The resistivity is that of a lone defect in the infinite metal, to all orders in the large cell's self-consistent potential (on 3×3×3 k-points), and is averaged over its equivalent sites and orientations. One at.% is one defect for each 100 of the crystal's atoms. r²SCAN, RPBE and LAK take the same structure, scaled to their own volume of the crystal. It's the cold, dilute limit, with no phonons, clusters or Kondo effect, and with no spin–orbit coupling unless that is named.", "our tests": "In our r²SCAN tests on about ten symmetric defects in six good metals, a denser mesh or a smearing of 0.04 eV changed the resistivity by at most 2%, and a cell of half the size by at most 4% (or 5% for one very weak scatterer). On 28 impurities' places, about twice as many fresh starts of the same kinds found nothing lower by more than about 0.01 eV, but other kinds of start often did. The functionals' spread is no bound on the error. Every guest between the sites also had a separate search, which began with it in a host atom's place. That found a lower form for about one in twelve, all in compounds, and their records give that form or tell of it. About half of all the guests between the sites also had a wider search in VASP, which led to a form lower than ours for about 4% of them, so some of the rest probably have one too. Where H, B, C, N, O, F, P, S, Cl or Ar stands for a host atom, it was also searched from farther off that site. That found a lower form or pair at about one site in five, as their records say. Other guests had that search only in a few roomy hosts. About 600 of the searched sites also had a wider search in VASP, which led to a still lower form or pair at about 4% of them, so some of the rest probably have one too.", "lab check": "This method passed its lab check on elemental metals. The main method differed from the measured residual resistivities of 67 solutes and vacancies, in 12 elemental metals, by 30% on average, where our limit for passing is 35%. The 6 vacancies were off by a factor of 1.6 on average (5 too high), and the 12 solutes in cobalt by a factor of 1.6 on average (11 too low). The worst was a magnetic solute, too low by a factor of 4.9 in r²SCAN, but within a quarter in three other functionals. The main method differed from 6 less certain values, among them Ru's only two, by a factor of 2.3 on average. We found no measurement for Rh, Ir or a compound.", "host": {"formula": "PtSi", "structure": "MnP type", "space group": "Pnma (62)", "a, b and c in PBEsol, Å": [5.58, 3.608, 5.919], "note": "In r²SCAN this crystal distorted by about 0.1 Å throughout its point defects' cells, so PBEsol relaxes it, and the other functionals only take that structure. In our separate runs the perfect crystal also has imaginary harmonic phonons in r²SCAN and RPBE, and very slight ones in PBEsol, though they hadn't converged with their meshes."}, "defects": [{"defect": "H between the sites", "the added resistivity in the dilute limit, in µΩ·cm per at.%, as a mean over directions": {"PBEsol": 18.4, "r²SCAN": 18.9, "RPBE": 17.7, "LAK": 19.4}, "the methods' range, as % of their mean": 9, "that resistivity along each axis, in PBEsol": {"a": 12.5, "b": 18.0, "c": 24.7}, "that resistivity from the small cell, in PBEsol": {"relaxed": 18.0, "relaxed, with spin–orbit coupling": 20.0}, "the relaxed defect, in PBEsol": {"nearest atoms' distances from it, Å (and those of their sites in the perfect crystal)": ["1 Pt at 1.72 (1.78)", "1 Pt at 1.76 (1.61)", "1 Si at 1.95 (1.75)"], "largest move of a host atom, Å": 0.24, "swelling of the crystal at a fixed number of sites, Å³, from the stress": 7.3, "Bader charge, e": -0.08, "host atoms' median Bader charges, e": {"Si": 1.14, "Pt": -1.14}}, "search": {"starts": 7, "of which ended in this form": 4, "next lowest ends, in PBEsol": [{"eV higher, in the large cell": 0.09, "nearest atoms": {"Pt": 3, "Si": 2}, "shortest distance, Å": 1.81}, {"eV higher, in the small cell": 0.26, "nearest atoms": {"Pt": 2, "Si": 2}, "shortest distance, Å": 1.72}, {"eV higher, in the small cell": 0.27, "nearest atoms": {"Si": 2, "Pt": 1}, "shortest distance, Å": 1.69}]}, "doubts": ["Some of these results are doubtful; see the notes after them."], "notes_on_the_results": {"doubts": ["Even the large cell's outer half moves by 0.05 Å (rms), where under 0.01 is usual, so the defect's resistivity and energy may depend on the cell.", "In PBEsol, r²SCAN, RPBE and LAK the program warns that the defect's disturbance fills the supercell."]}}, {"defect": "H bound to a vacancy on the Si site", "the added resistivity in the dilute limit, in µΩ·cm per at.%, as a mean over directions": {"PBEsol": 13.8, "r²SCAN": 14.2, "RPBE": 14.7, "LAK": 15.1}, "the methods' range, as % of their mean": 9, "that resistivity along each axis, in PBEsol": {"a": 12.7, "b": 12.8, "c": 15.9}, "that resistivity from the small cell, in PBEsol": {"relaxed": 14.1, "with the host's atoms left on their sites": 17.7, "relaxed, with spin–orbit coupling": 15.8}, "the relaxed defect, in PBEsol": {"nearest atoms' distances from it, Å (and those of their sites in the perfect crystal)": ["1 Pt at 1.77 (1.79)", "1 Pt at 1.81 (1.83)"], "largest move of a host atom, Å": 0.17, "distance from the site's middle, Å": 1.0, "swelling of the crystal at a fixed number of sites, Å³, from the stress": -5.1, "Bader charge, e": -0.02, "host atoms' median Bader charges, e": {"Si": 1.13, "Pt": -1.12}}, "search": {"starts": 7, "of which ended in this form": 3, "next lowest ends, in PBEsol": [{"eV higher, in the small cell": 0.2, "nearest atoms": {"Pt": 2}, "shortest distance, Å": 1.77}, {"eV higher, in the small cell": 0.22, "nearest atoms": {"Pt": 2}, "shortest distance, Å": 1.82}]}}, {"defect": "H bound to a vacancy on the Pt site", "the added resistivity in the dilute limit, in µΩ·cm per at.%, as a mean over directions": {"PBEsol": 38.7, "r²SCAN": 38.4, "RPBE": 38.9, "LAK": 38.6}, "the methods' range, as % of their mean": 1, "that resistivity along each axis, in PBEsol": {"a": 38.0, "b": 29.4, "c": 48.7}, "that resistivity from the small cell, in PBEsol": {"relaxed": 36.9, "with the host's atoms left on their sites": 29.1, "relaxed, with spin–orbit coupling": 39.3}, "the relaxed defect, in PBEsol": {"nearest atoms' distances from it, Å (and those of their sites in the perfect crystal)": ["1 Si at 1.56 (1.58)", "1 Si at 1.81 (1.96)"], "largest move of a host atom, Å": 0.26, "distance from the site's middle, Å": 1.13, "swelling of the crystal at a fixed number of sites, Å³, from the stress": -5.5, "Bader charge, e": -0.65, "host atoms' median Bader charges, e": {"Si": 1.12, "Pt": -1.12}}, "search": {"starts": 7, "of which ended in this form": 4, "next lowest ends, in PBEsol": [{"eV higher, in the small cell": 0.25, "nearest atoms": {"Pt": 1, "Si": 1}, "shortest distance, Å": 1.73}]}, "doubts": ["Some of these results are doubtful; see the notes after them."], "notes_on_the_results": {"doubts": ["Even the large cell's outer half moves by 0.03 Å (rms), where under 0.01 is usual, so the defect's resistivity and energy may depend on the cell."]}}], "where it sits": {"about": "Each place's energy over the lowest one's, in eV, with any host atom that it replaces returned to the crystal. Vibrations are left out, and this doesn't say how much dissolves. The energies depend on the host's chemical potentials, and are given at the two outer bounds, where one of its own point defects costs nothing. A compound that forms a second phase first can stop an eV or more short of either. A functional is left out if those defects lack it, or if in it they would form by themselves. A place that is lowest at both bounds is lowest at any composition, and otherwise these don't settle it.", "at the bound that is rich in Pt": {"between the sites": {"PBEsol": 1.34, "r²SCAN": 1.23, "RPBE": 1.12}, "bound to a vacancy on the Si site": {"PBEsol": 0.0, "r²SCAN": 0.0, "RPBE": 0.0}, "bound to a vacancy on the Pt site": {"PBEsol": 1.32, "r²SCAN": 0.84, "RPBE": 0.84}}, "at the bound that is rich in Si": {"between the sites": {"PBEsol": 0.98, "r²SCAN": 0.94, "RPBE": 0.85}, "bound to a vacancy on the Si site": {"PBEsol": 0.6, "r²SCAN": 0.27, "RPBE": 0.31}, "bound to a vacancy on the Pt site": {"PBEsol": 0.0, "r²SCAN": 0.0, "RPBE": 0.0}}, "halfway between those": {"between the sites": {"PBEsol": 0.86, "r²SCAN": 0.96, "RPBE": 0.83}, "bound to a vacancy on the Si site": {"PBEsol": 0.0, "r²SCAN": 0.0, "RPBE": 0.0}, "bound to a vacancy on the Pt site": {"PBEsol": 0.36, "r²SCAN": 0.29, "RPBE": 0.26}}}, "series": ["The resistivity of H between the sites in conductors for wiring", "The resistivity of foreign atoms between the sites of PtSi", "The resistivity of H in place of an atom in conductors for wiring", "The resistivity of foreign atoms on the Si site of PtSi", "The resistivity of foreign atoms on the Pt site of PtSi"], "structures, in PBEsol": {"crystal": {"primitive vectors, Å": [[0.0, -3.6078, 0.0], [-5.5804, 0.0, 0.0], [0.0, 0.0, -5.9187]], "atoms, Å": ["Si -1.7996 -2.7058 -2.4607", "Si -3.7808 -0.9019 -3.4579", "Si -4.5898 -2.7058 -0.4986", "Si -0.9906 -0.9019 -5.42", "Pt -2.8051 -2.7058 -4.7822", "Pt -2.7753 -0.9019 -1.1365", "Pt -0.0149 -2.7058 -4.0958", "Pt -5.5654 -0.9019 -1.8229"], "supercell, in primitive vectors": [[-3, 2, 0], [-3, -2, 0], [3, 0, 2]]}, "H between the sites": {"place in the crystal, Å": [-0.787, -0.361, -3.114], "nearest atoms, from there": ["H 0 0 0", "Pt 0.732 1.183 -1.016", "Pt 0.883 -0.767 1.317", "Si -1.143 1.439 0.66", "Si -0.18 -0.627 -2.355", "Si -1.016 -2.323 0.653", "Si 2.662 -0.544 -0.334", "Pt 0.795 -2.486 -0.993", "Pt -1.964 -0.417 1.968", "Pt -2.048 1.375 -1.671", "Si -2.987 -0.49 -0.336", "Pt 0.773 2.947 1.283", "Si 1.768 1.188 2.607", "Pt -2.007 -2.25 -1.658", "Si -0.198 -0.578 3.612", "Si -0.208 3.043 -2.33", "Si 1.778 1.223 -3.317", "Si 2.579 3.092 -0.333", "Si 1.794 -2.48 2.668", "Pt 3.541 1.313 -1.658", "Pt 3.622 -0.466 1.981", "Pt -2.02 3.24 2.007", "Si -3.022 3.138 -0.342", "Pt -1.992 -0.459 -3.938", "Si 1.785 -2.392 -3.305", "Pt 0.807 -4.275 1.293", "Pt 3.581 -2.308 -1.677"]}, "H bound to a vacancy on the Si site": {"place in the crystal, Å": [-1.8, -2.706, -2.461], "nearest atoms, from there": ["H 0.844 0.498 -0.196", "Pt 1.743 -0.028 -1.625", "Pt -1.03 -1.843 1.364", "Pt -1.033 1.892 1.366", "Pt -1.024 0.018 -2.378", "Pt 1.794 1.779 0.65", "Pt 1.804 -1.877 0.65", "Si -1.858 -1.707 -0.935", "Si -1.878 1.738 -0.942", "Si -2.722 -0.008 1.913", "Si 2.75 -0.034 1.948", "Si 0.759 -1.787 -2.926", "Si 0.784 1.773 2.928", "Si 0.791 -1.791 2.915", "Si 0.77 1.77 -2.936", "Si -0.008 -3.547 0.004", "Si 0.003 3.58 0.008", "Pt -0.998 0.021 3.598", "Si 3.572 -1.783 -0.998", "Pt -3.785 -0.024 -1.65", "Si 3.588 1.814 -0.996", "Pt -3.766 1.776 0.619", "Pt -3.76 -1.817 0.616", "Pt 1.783 3.577 -1.635", "Pt 1.773 -3.616 -1.642", "Pt -1.016 -3.578 -2.315", "Pt -1.003 3.613 -2.315"]}, "H bound to a vacancy on the Pt site": {"place in the crystal, Å": [-2.805, -2.706, -4.782], "nearest atoms, from there": ["H 0.134 0.819 0.771", "Si -1.581 0.02 -1.527", "Si -0.913 -1.6 1.319", "Si 0.859 -0.118 2.138", "Si -0.999 1.762 1.274", "Si 1.766 -1.769 -0.614", "Si 1.795 1.824 -0.646", "Pt -2.706 0.021 0.645", "Pt 2.726 0.027 0.651", "Pt 0.02 -1.773 -2.282", "Pt 0.022 1.789 -2.279", "Pt -0.019 -3.465 0.029", "Pt -0.015 3.575 -0.005", "Si 1.007 0.009 -3.593", "Pt 0.024 1.677 3.626", "Si 3.768 0.019 -1.635", "Si -3.73 -1.791 -0.643", "Si -3.741 1.815 -0.649", "Pt 0.025 -1.923 3.766", "Si -1.784 -3.566 -1.629", "Si 0.972 3.541 2.312", "Si -1.795 3.609 -1.643", "Pt -2.743 -1.74 -2.949", "Pt -2.732 -1.783 2.942", "Si 0.99 -3.615 2.339", "Pt -2.754 1.795 -2.954", "Pt 2.789 -1.759 2.945"]}}, "run_times": ["PBEsol relaxation of the perfect crystal in our DFT code (8 atoms): 22 s on 8 vCPUs (AMD EPYC).", "PBEsol relaxations from several starts, without symmetry, in our DFT code, 3 runs (64 to 65 atoms): 844 to 2,018 s each on 16 vCPUs (AMD EPYC, AMD EPYC 9755).", "PBEsol relaxation in our DFT code, in which at least one calculation stopped for want of memory, 3 runs: 637 to 691 s each on 16 vCPUs (AMD EPYC, Intel Xeon).", "PBEsol relaxation in our DFT code, 3 runs (192 to 193 atoms): 25 to 35 s each on one H100.", "PBEsol relaxation in our DFT code (193 atoms): 307 s on 16 vCPUs (AMD EPYC).", "PBEsol search for lower electronic states in our DFT code, 3 runs (64 to 65 atoms): 188 to 398 s each on 16 vCPUs (AMD EPYC).", "r²SCAN stresses of the perfect crystal, for its volume, in our DFT code (8 atoms): 45 s on 8 vCPUs (AMD EPYC).", "r²SCAN search for lower electronic states in our DFT code, 3 runs (64 to 65 atoms): 428 to 452 s each on 16 vCPUs (AMD EPYC).", "RPBE stresses of the perfect crystal, for its volume, in our DFT code (8 atoms): 37 s on 8 vCPUs (AMD EPYC).", "RPBE search for lower electronic states in our DFT code, 3 runs (64 to 65 atoms): 203 to 351 s each on 16 vCPUs (AMD EPYC, Intel Xeon).", "PBEsol residual resistivity in our DFT code, 8 runs (64 to 193 atoms): 87 to 929 s each on 16 vCPUs (AMD EPYC, Intel Xeon, Intel Xeon 6975P-C, Intel Xeon Platinum 8488C).", "r²SCAN residual resistivity in our DFT code, 3 runs (192 to 193 atoms): 501 to 2,324 s each on 16 vCPUs (AMD EPYC, Intel Xeon).", "RPBE residual resistivity in our DFT code, 3 runs (192 to 193 atoms): 533 to 953 s each on 16 vCPUs (AMD EPYC, Intel Xeon 6975P-C).", "LAK stresses of the perfect crystal, for its volume, in our DFT code (8 atoms): 73 s on 8 vCPUs (Intel Xeon).", "LAK residual resistivity in our DFT code, 2 runs (192 to 193 atoms): 537 to 602 s each on 16 vCPUs (AMD EPYC).", "PBEsol+SOC residual resistivity in our DFT code, in which at least one calculation stopped for want of memory, 3 runs: 465 to 512 s each on 16 vCPUs (AMD EPYC, AMD EPYC 9R45).", "PBEsol+SOC residual resistivity in our DFT code, 3 runs (64 to 65 atoms): 34 to 37 s each on one H100.", "PBEsol single point on the perfect supercell in our DFT code, 2 runs (64 to 192 atoms): 10 to 32 s each on 16 vCPUs (AMD EPYC).", "r²SCAN single point on the perfect supercell in our DFT code (192 atoms): 41 s on 16 vCPUs (AMD EPYC).", "RPBE single point on the perfect supercell in our DFT code (192 atoms): 35 s on 16 vCPUs (AMD EPYC).", "PBEsol stresses of the perfect crystal, for its volume, in our DFT code (8 atoms): 42 s on 8 vCPUs (AMD EPYC).", "LAK residual resistivity in our DFT code, in which at least one calculation stopped for want of memory: 839 s on 16 vCPUs (Intel Xeon).", "LAK residual resistivity in our DFT code (192 atoms): 34 s on one H100."]}